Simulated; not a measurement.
{"series": "Capture at the levels of F_O–N_O in α-Al₂O₃", "what_changes": "the charge", "about": "These values are gathered from the members' own records, and the series may have further members that aren't given here. A pair of members is compared in the methods that have both. The methods disagree on it if two put it in opposite orders, each by more than any stated margin, and it's otherwise too close to tell if one is within that margin. Signs are counted likewise. A percentage is null where the mean size is within the margin. Agreement between methods doesn't show that they're right.", "quantities": [{"quantity": "the level above the valence band, in eV", "methods_and_checks": ["DFT, in supercells of 120 to 224 sites, with the screened hybrid HSE06, r²SCAN with 1/ε∞ of exact exchange (DD-r²SCAN), the middle-range hybrid HISS and plain r²SCAN. Each has its own band edges and its own curves, along the line between the two charges' minima. A small v is a vacancy. HSE06's levels passed their lab check, missing 55 measured ones, mostly in Si, Ge and GaN, by 0.13 eV on average (10% of the gap), while HISS's and r²SCAN's failed it. HSE06's differences within a host missed by 0.14 eV, nearly their own mean size, its only three in oxides were about 0.4 eV too shallow, and no gate oxide or silicon nitride was checked."], "members": [{"member": "(+3/+2)", "note": "Its own record has further notes. It's outside the gap in r²SCAN. The search for starts, in HSE06 or r²SCAN, met a state well under its own lowest F_O–N_O(+3), at this charge or another, in which the host had rearranged further or another defect had formed. That state wasn't taken as a start.", "HSE06": 0.74, "DD-r²SCAN": 1.85, "HISS": 1.37, "r²SCAN": -0.05}, {"member": "(+2/+1)", "note": "Its own record has further notes. It's outside the gap in r²SCAN.", "HSE06": 0.93, "DD-r²SCAN": 1.69, "HISS": 1.39, "r²SCAN": -0.04}], "agreement": {"margin": 0.03, "all methods": {"on_each_member's_sign": {"agree": 0}, "on_each_pair's_order": {"agree": 0}}, "DD-r²SCAN against HSE06": {"on_each_member's_sign": {"disagree": 0}, "on_each_pair's_order": {"agree": 0}, "mean_difference": 0.935, "mean_absolute_difference_as_percent_of_the_mean_size": 112.0, "mean_absolute_difference_in_changes_between_members_as_percent_of_their_mean_size": 184.2}, "HISS against HSE06": {"on_each_member's_sign": {"disagree": 0}, "on_each_pair's_order": {"agree": 0, "disagree": 0}, "mean_difference": 0.545, "mean_absolute_difference_as_percent_of_the_mean_size": 65.3, "mean_absolute_difference_in_changes_between_members_as_percent_of_their_mean_size": 89.5}, "r²SCAN against HSE06": {"on_each_member's_sign": {"agree": 0}, "on_each_pair's_order": {"agree": 0, "disagree": 0}, "mean_difference": -0.88, "mean_absolute_difference_as_percent_of_the_mean_size": 105.4, "mean_absolute_difference_in_changes_between_members_as_percent_of_their_mean_size": 94.7}}}, {"quantity": "the mean of the two charges' relaxation energies, in eV", "methods_and_checks": ["DFT, in supercells of 120 to 224 sites, with the screened hybrid HSE06, r²SCAN with 1/ε∞ of exact exchange (DD-r²SCAN), the middle-range hybrid HISS and plain r²SCAN. Each has its own band edges and its own curves, along the line between the two charges' minima. A small v is a vacancy. These missed their lab check: 20 in HSE06, mostly in GaN, were too large by 0.17 eV on average (53% of their mean), as an offset and not a factor, though changes within a host were good to 28%."], "members": [{"member": "(+3/+2)", "note": "Its own record has further notes. r²SCAN's rests on an extended curve.", "HSE06": 1.71, "DD-r²SCAN": 1.9, "HISS": 1.89, "r²SCAN": 1.62}, {"member": "(+2/+1)", "note": "Its own record has further notes. r²SCAN's rests on an extended curve.", "HSE06": 3.48, "DD-r²SCAN": 3.83, "HISS": 4.0, "r²SCAN": 2.88}], "agreement": {"margin": 0.03, "all methods": {"on_each_member's_sign": {"disagree": 0}, "on_each_pair's_order": {"disagree": 0}}, "DD-r²SCAN against HSE06": {"on_each_member's_sign": {"disagree": 0}, "on_each_pair's_order": {"disagree": 0}, "mean_difference": 0.27, "mean_absolute_difference_as_percent_of_the_mean_size": 10.4, "mean_absolute_difference_in_changes_between_members_as_percent_of_their_mean_size": 9.0}, "HISS against HSE06": {"on_each_member's_sign": {"disagree": 0}, "on_each_pair's_order": {"disagree": 0}, "mean_difference": 0.35, "mean_absolute_difference_as_percent_of_the_mean_size": 13.5, "mean_absolute_difference_in_changes_between_members_as_percent_of_their_mean_size": 19.2}, "r²SCAN against HSE06": {"on_each_member's_sign": {"disagree": 0}, "on_each_pair's_order": {"disagree": 0}, "mean_difference": -0.345, "mean_absolute_difference_as_percent_of_the_mean_size": 13.3, "mean_absolute_difference_in_changes_between_members_as_percent_of_their_mean_size": 28.8}}}, {"quantity": "the classical barrier to capturing a hole, in eV, where the level is in the gap and the curves give one under 2.5", "methods_and_checks": ["DFT, in supercells of 120 to 224 sites, with the screened hybrid HSE06, r²SCAN with 1/ε∞ of exact exchange (DD-r²SCAN), the middle-range hybrid HISS and plain r²SCAN. Each has its own band edges and its own curves, along the line between the two charges' minima. A small v is a vacancy. These missed their lab check: half of 16 in HSE06 were 0.12 to 2.3 eV where the measured activation energy is under 0.09, so a high one doesn't show that the real capture is slow."], "members": [{"member": "(+3/+2)", "note": "Its own record has further notes.", "DD-r²SCAN": 0.0, "HISS": 0.04}, {"member": "(+2/+1)", "note": "Its own record has further notes.", "DD-r²SCAN": 0.09}]}]}